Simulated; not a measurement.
{"series": "Atoms on a site of Si, in monolayer WSi₂N₄", "what_changes": "what is put in", "about": "These values are gathered from the members' own records, and the series may have further members that aren't given here. A pair of members is compared in the methods that have both. The methods disagree on it if two put it in opposite orders, each by more than any stated margin, and it's otherwise too close to tell if one is within that margin. Signs are counted likewise. A percentage is null where the mean size is within the margin. Agreement between methods doesn't show that they're right.", "quantities": [{"quantity": "the neutral defect's formation energy, with every element from its own phase, in eV", "methods_and_checks": ["Plane-wave DFT, of single defects or pairs in free-standing monolayers, in cells of 72 to 252 sites at Γ, with no spin–orbit coupling. Each charge's lowest shape and spin was searched for, and charged cells are corrected to a lone defect. HSE06, r²SCAN+rVV10 and rev-vdW-DF2 are relaxed on their own lattices. The screened hybrid, whose exact exchange follows the sheet's screening, is a single point on HSE06's structure. X_Y is X on a site of Y, v a vacancy, ad an adatom and i an interstitial. The levels missed their lab check, by about 15% of the gap against 12 that were measured on substrates, and ordered those no better than chance. HSE06's type of doping was right in 24 of 26 cases. No formation energy was checked against a measurement."], "members": [{"member": "v_Si", "note": "A carrier spreads over the cell, so this value depends on the cell's size. In r²SCAN+rVV10 it moves by -0.02 eV from Γ to the zone's boundary.", "HSE06": 10.2, "r²SCAN+rVV10": 9.39, "rev-vdW-DF2": 8.66}, {"member": "N_Si", "HSE06": 9.75, "r²SCAN+rVV10": 9.54, "rev-vdW-DF2": 8.9}, {"member": "Al_Si", "note": "A carrier spreads over the cell, so this value depends on the cell's size. In r²SCAN+rVV10 it moves by +0.13 eV from Γ to the zone's boundary.", "HSE06": 0.3, "r²SCAN+rVV10": -0.01, "rev-vdW-DF2": -0.11}, {"member": "Zn_Si", "note": "The defect overlaps its images, so this value depends on the cell's size. In r²SCAN+rVV10 it moves by +0.16 eV from Γ to the zone's boundary.", "HSE06": 4.11, "r²SCAN+rVV10": 3.6, "rev-vdW-DF2": 3.39}, {"member": "Ga_Si", "note": "A carrier spreads over the cell, so this value depends on the cell's size. In r²SCAN+rVV10 it moves by +0.12 eV from Γ to the zone's boundary.", "HSE06": 2.37, "r²SCAN+rVV10": 2.12, "rev-vdW-DF2": 2.1}, {"member": "Ge_Si", "HSE06": 2.57, "r²SCAN+rVV10": 2.61, "rev-vdW-DF2": 2.56}, {"member": "In_Si", "note": "A carrier spreads over the cell, so this value depends on the cell's size. In r²SCAN+rVV10 it moves by +0.11 eV from Γ to the zone's boundary.", "HSE06": 4.55, "r²SCAN+rVV10": 4.17, "rev-vdW-DF2": 4.14}, {"member": "Sn_Si", "note": "At the charge 0, r²SCAN+rVV10 has another shape or spin than HSE06, and rev-vdW-DF2 starts from that.", "HSE06": 4.37, "r²SCAN+rVV10": 4.11, "rev-vdW-DF2": 3.68}, {"member": "Sb_Si", "HSE06": 4.47, "r²SCAN+rVV10": 4.23, "rev-vdW-DF2": 3.97}, {"member": "W_Si", "HSE06": 5.29, "r²SCAN+rVV10": 5.3, "rev-vdW-DF2": 5.13}], "agreement": {"margin": 0.1, "all methods": {"on_each_member's_sign": {"agree": 9, "disagree": 1}, "on_each_pair's_order": {"agree": 41, "disagree": 1, "too_close_to_tell": 3}}, "r²SCAN+rVV10 against HSE06": {"on_each_member's_sign": {"agree": 9, "disagree": 0, "too_close_to_tell": 1}, "on_each_pair's_order": {"agree": 41, "disagree": 1, "too_close_to_tell": 3}, "mean_difference": -0.292, "mean_absolute_difference_as_percent_of_the_mean_size": 6.3, "mean_absolute_difference_in_changes_between_members_as_percent_of_their_mean_size": 7.9}, "rev-vdW-DF2 against HSE06": {"on_each_member's_sign": {"agree": 9, "disagree": 1}, "on_each_pair's_order": {"agree": 42, "disagree": 1, "too_close_to_tell": 2}, "mean_difference": -0.556, "mean_absolute_difference_as_percent_of_the_mean_size": 11.6, "mean_absolute_difference_in_changes_between_members_as_percent_of_their_mean_size": 14.0}}}, {"quantity": "the (+1/0) level, in eV above the middle of each method's own gap", "methods_and_checks": ["Plane-wave DFT, of single defects or pairs in free-standing monolayers, in cells of 72 to 252 sites at Γ, with no spin–orbit coupling. Each charge's lowest shape and spin was searched for, and charged cells are corrected to a lone defect. HSE06, r²SCAN+rVV10 and rev-vdW-DF2 are relaxed on their own lattices. The screened hybrid, whose exact exchange follows the sheet's screening, is a single point on HSE06's structure. X_Y is X on a site of Y, v a vacancy, ad an adatom and i an interstitial. The levels missed their lab check, by about 15% of the gap against 12 that were measured on substrates, and ordered those no better than chance. HSE06's type of doping was right in 24 of 26 cases. No formation energy was checked against a measurement."], "members": [{"member": "v_Si", "note": "No such level was found in or near the gap."}, {"member": "N_Si", "note": "No such level was found in or near the gap."}, {"member": "Al_Si", "note": "No such level was found in or near the gap."}, {"member": "Zn_Si", "note": "No such level was found in or near the gap."}, {"member": "Ga_Si", "note": "No such level was found in or near the gap."}, {"member": "Ge_Si", "note": "No such level was found in or near the gap."}, {"member": "In_Si", "note": "No such level was found in or near the gap."}, {"member": "Sn_Si", "note": "No such level was found in or near the gap."}, {"member": "Sb_Si", "note": "HSE06's gap is 2.64 eV. The defect overlaps its images, so this value depends on the cell's size. In r²SCAN+rVV10 it moves by -0.13 eV from Γ to the zone's boundary.", "HSE06": -1.43, "screened hybrid": -1.39, "r²SCAN+rVV10": -1.28, "rev-vdW-DF2": -1.2}, {"member": "W_Si", "note": "HSE06's gap is 2.64 eV.", "HSE06": -0.91, "r²SCAN+rVV10": -0.91, "rev-vdW-DF2": -0.76}]}, {"quantity": "the (0/-1) level, in eV above the middle of each method's own gap", "methods_and_checks": ["Plane-wave DFT, of single defects or pairs in free-standing monolayers, in cells of 72 to 252 sites at Γ, with no spin–orbit coupling. Each charge's lowest shape and spin was searched for, and charged cells are corrected to a lone defect. HSE06, r²SCAN+rVV10 and rev-vdW-DF2 are relaxed on their own lattices. The screened hybrid, whose exact exchange follows the sheet's screening, is a single point on HSE06's structure. X_Y is X on a site of Y, v a vacancy, ad an adatom and i an interstitial. The levels missed their lab check, by about 15% of the gap against 12 that were measured on substrates, and ordered those no better than chance. HSE06's type of doping was right in 24 of 26 cases. No formation energy was checked against a measurement."], "members": [{"member": "v_Si", "note": "HSE06's gap is 2.64 eV. A carrier spreads over the cell, so this is a shallow, band-like level whose depth is mostly set by the cell's size, above all in the screened hybrid. In r²SCAN+rVV10 it moves by +0.08 eV from Γ to the zone's boundary.", "HSE06": -1.14, "screened hybrid": -1.09, "r²SCAN+rVV10": -1.01}, {"member": "N_Si", "note": "HSE06's gap is 2.64 eV.", "HSE06": -0.47, "screened hybrid": -0.4, "r²SCAN+rVV10": -0.41, "rev-vdW-DF2": -0.4}, {"member": "Al_Si", "note": "HSE06's gap is 2.64 eV. A carrier spreads over the cell, so this is a shallow, band-like level whose depth is mostly set by the cell's size, above all in the screened hybrid. In r²SCAN+rVV10 it moves by -0.13 eV from Γ to the zone's boundary.", "HSE06": -0.86, "screened hybrid": -0.81, "r²SCAN+rVV10": -0.73, "rev-vdW-DF2": -0.65}, {"member": "Zn_Si", "note": "HSE06's gap is 2.64 eV. The defect overlaps its images, so this value depends on the cell's size. In r²SCAN+rVV10 it moves by -0.12 eV from Γ to the zone's boundary.", "HSE06": -0.8, "screened hybrid": -0.76, "r²SCAN+rVV10": -0.66, "rev-vdW-DF2": -0.57}, {"member": "Ga_Si", "note": "HSE06's gap is 2.64 eV. A carrier spreads over the cell, so this is a shallow, band-like level whose depth is mostly set by the cell's size, above all in the screened hybrid. In r²SCAN+rVV10 it moves by -0.13 eV from Γ to the zone's boundary.", "HSE06": -0.86, "screened hybrid": -0.81, "r²SCAN+rVV10": -0.72, "rev-vdW-DF2": -0.65}, {"member": "Ge_Si", "note": "HSE06's gap is 2.64 eV. At the charge -1 the carrier is lower when spread over the cell in HSE06, where a higher state that holds it is counted. In HSE06 the charge -1 is never the lowest (negative U).", "HSE06": 1.64, "screened hybrid": 1.57, "r²SCAN+rVV10": 1.3, "rev-vdW-DF2": 0.9}, {"member": "In_Si", "note": "HSE06's gap is 2.64 eV. A carrier spreads over the cell, so this is a shallow, band-like level whose depth is mostly set by the cell's size, above all in the screened hybrid. In r²SCAN+rVV10 it moves by -0.11 eV from Γ to the zone's boundary.", "HSE06": -0.84, "screened hybrid": -0.79, "r²SCAN+rVV10": -0.71, "rev-vdW-DF2": -0.63}, {"member": "Sn_Si", "note": "HSE06's gap is 2.64 eV. At the charge 0, r²SCAN+rVV10 has another shape or spin than HSE06, and rev-vdW-DF2 starts from that.", "HSE06": -0.41, "screened hybrid": -0.52, "r²SCAN+rVV10": -0.57, "rev-vdW-DF2": -0.46}, {"member": "Sb_Si", "note": "HSE06's gap is 2.64 eV.", "HSE06": -0.51, "screened hybrid": -0.47, "r²SCAN+rVV10": -0.45, "rev-vdW-DF2": -0.38}, {"member": "W_Si", "note": "HSE06's gap is 2.64 eV.", "HSE06": 0.82, "screened hybrid": 0.83, "r²SCAN+rVV10": 0.75, "rev-vdW-DF2": 0.79}]}]}